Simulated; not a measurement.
{"material": "Pm-3n V₃Si(100) on I4/mmm MoSi₂(001)", "family": "joints between two conductors", "design": {"substrate": "MoSi2", "film": "V3Si", "fit": 1}, "method": "One abrupt interface between two stoichiometric slabs in vacuum, at 0 K, with the film strained to the substrate. Indices are on the axes of each space group's standard setting. Each crystal was relaxed beforehand in r²SCAN+rVV10 in VASP. The learned potential PET-MAD ranked its faces and endings, and with D3 chose the arrangement, and but for magnetic metals and some other magnets set the film's thinning and inner displacements and each slab's far face, which DFT holds as they are. r²SCAN+rVV10 in our DFT code (PAW, 480 eV, dipole correction) relaxed up to 6 Å on each side of the interface, and the same atoms of each slab alone, for up to three pairs of endings. The values are those of the pair with the highest work of separation less the cost of its two cuts, which is the potential's less what the bare slabs gain in DFT.", "check_against_measurements": {"summary": "The works were compared with published values for 30 pairs. The 6 pairs of solid elements, whose values rest on estimated surface energies, were 0.27 J/m² off (root mean square), but the 24 of a metal on a carbide, nitride or boride, mostly measured as liquid drops and then raised by 28% (the median by which the solid metals' calculated surface energies exceed their liquids' measured surface tensions), were 1.3 J/m² too high on average, and their differences hardly beat predicting none (1.15 against 1.26 J/m²). The work functions of 41 faces, nearly all of elements, were 0.31 eV off, and 0.11 eV too low on average. Works between other compounds, and the distance, are unchecked. About a fifth of the library was added after this comparison: most of its magnets, ordered alloys and semimetals, every crystal of over 24 atoms, and those with Pr, Nd or a noble gas.", "properties": {"work of separation": {"bar": "missed, with an error in a change of 1.18 J/m², against a bar of 0.45 and 1.44 for predicting no change", "least_change_taken_as_resolved": "1.45 J/m²"}, "contact potential": {"bar": "missed, with an error in a change of 0.41 eV, against a bar of 0.30 and 0.82 for predicting no change", "least_change_taken_as_resolved": "0.45 eV"}}}, "warnings": ["V₃Si is taken to have no magnetic order, and so has no spin here, whether or not r²SCAN would give it a moment.", "Nothing tests how far the two crystals would react in time, or whether this interface could be grown. Other faces, endings or oxygen contents can give very different values."], "substrate": {"formula": "MoSi2", "space_group": "I4/mmm", "lattice_lengths_A": [3.198, 3.198, 7.817], "face": "(001)", "cells_in_the_ending": 1, "outer_planes_before_relaxing": "Si, Mo at 1.3 Å, Si at 2.6 Å", "on_the_relaxed_bare_face": "each element's outermost atom lies at a depth of 0.0 Å for Si and 1.2 Å for Mo", "bare_work_function_eV": 4.61}, "film": {"formula": "V3Si", "space_group": "Pm-3n", "lattice_lengths_A": [4.673, 4.673, 4.673], "face": "(100)", "cells_in_the_ending": 1, "outer_planes_before_relaxing": "V, V₂Si at 1.2 Å, V at 2.3 Å", "on_the_relaxed_bare_face": "each element's outermost atom lies at a depth of 0.0 Å for V and 1.1 Å for Si", "note": "The lattice lengths are the unstrained crystal's, and the bare levels the strained film's.", "bare_work_function_eV": 3.64}, "fit": "1 cell of V₃Si(100) on 2 of MoSi₂(001), with [001] along [110], in 20.5 Å² and 38 atoms; the film is strained by −3.2% and −3.2% in the plane and +2.5% along its normal", "values": {"work_of_separation_J_per_m2": 4.52, "shortest_distance_across_A": 2.34, "contact_potential_eV": -0.97}, "standard_errors": {"work_of_separation_J_per_m2": 0.05, "contact_potential_eV": 0.27, "shortest_distance_across_A": 0.04}, "definitions": {"work_of_separation_J_per_m2": "The energy to part the interface into two relaxed slabs, with the film still strained.", "shortest_distance_across_A": "The shortest distance between an atom of the substrate and one of the film.", "contact_potential_eV": "The film's work function less the substrate's, on the bare faces that join.", "standard_errors": "Rough allowances for tied endings, a field in a slab, charge in r²SCAN's bands or a semimetal's gap on the k-mesh. They aren't statistical, and leave out the method's own error."}, "search": ["the learned potential PET-MAD, with D3's dispersion, relaxed 32 placings of 2 pairs of endings, and has a work of separation of 4.55 J/m² for this one", "MoSi₂ ends, before relaxing and in one cell of its face, in Si, Mo at 1.3 Å, Si at 2.6 Å", "V₃Si ends, before relaxing and in one cell of its face, in V, V₂Si at 1.2 Å, V at 2.3 Å"], "other_endings": ["in the same DFT with V₃Si ending in V₂Si, V at 1.2 Å, V₂Si at 2.3 Å, which ranks 0.07 J/m² behind: contact potential −0.42 eV and work of separation 4.41 J/m², with a bare work function of 4.18 eV for V₃Si and V–Si nearest across (its joined cell's furthest atom, of Si, moved 0.44 Å)", "another pair of endings ties with the first, in this ranking or in the potential's alone, so its values could have come first"], "bonding": "shortest distance across 2.34 Å (V–Si, the film's atom first); contacts within 1.17 times their covalent radii and 0.7 Å of both atoms' shortest: V–Si 39.1 per nm² at 2.34–2.86 Å, Si–Si 4.9 per nm² at 2.51 Å, V–Mo 4.9 per nm² at 2.62 Å", "structure": {"cell_A": [[3.198, 3.198, 0.0], [-3.198, 3.198, 0.0], [0.0, 0.0, 35.84]], "symbols": "Si Mo Si Si Mo Si Si Mo Si Si Mo Si Si Mo Si Si Mo Si V V Si V V V Si V V V Si V V V Si V V V Si V", "substrate_atoms": 18, "positions_from_the_learned_potential_A": [[-1.6, 4.79, 6.93], [-0.0, 6.39, 8.17], [-1.6, 4.8, 9.43], [3.2, 3.2, 10.73], [1.6, 1.6, 12.0], [0.0, 0.01, 13.26], [1.62, 1.62, 14.61], [0.02, 0.02, 15.75], [-1.29, 5.1, 17.21], [1.6, 4.79, 6.93], [-0.0, 3.2, 8.17], [1.6, 4.8, 9.43], [-0.0, 3.2, 10.73], [-1.6, 1.6, 12.0], [-0.01, 3.19, 13.31], [1.58, 4.78, 14.61], [-0.04, 3.16, 15.97], [1.45, 4.65, 17.29], [-0.43, 4.57, 28.89], [1.35, 2.79, 28.89], [-1.14, 2.09, 28.91], [0.46, 0.49, 27.86], [1.27, 4.49, 26.59], [-0.34, 2.88, 26.59], [2.06, 2.09, 26.57], [0.46, 0.49, 25.43], [-0.35, 4.5, 24.23], [1.28, 2.87, 24.23], [-1.13, 2.09, 24.23], [0.47, 0.49, 23.04], [1.28, 4.5, 21.87], [-0.34, 2.88, 21.89], [2.07, 2.09, 21.85], [0.47, 0.49, 20.64], [-0.34, 4.5, 19.49], [1.28, 2.87, 19.48], [-1.12, 2.1, 19.59], [0.42, 0.43, 18.28]], "relaxed_positions_A": [[-1.6, 4.79, 6.93], [-0.0, 6.39, 8.17], [-1.6, 4.8, 9.43], [3.2, 3.2, 10.73], [1.6, 1.6, 12.0], [0.0, 0.0, 13.27], [1.62, 1.62, 14.64], [0.02, 0.02, 15.78], [-1.27, 5.13, 17.29], [1.6, 4.79, 6.93], [-0.0, 3.2, 8.17], [1.6, 4.8, 9.43], [-0.0, 3.2, 10.73], [-1.6, 1.6, 12.0], [-0.01, 3.19, 13.31], [1.58, 4.78, 14.63], [-0.03, 3.17, 16.05], [1.47, 4.67, 17.36], [-0.39, 4.6, 29.04], [1.39, 2.82, 29.04], [-1.1, 2.11, 29.06], [0.5, 0.51, 28.02], [1.31, 4.52, 26.74], [-0.31, 2.9, 26.75], [2.1, 2.11, 26.72], [0.5, 0.51, 25.58], [-0.32, 4.53, 24.38], [1.32, 2.89, 24.39], [-1.1, 2.11, 24.38], [0.5, 0.51, 23.18], [1.32, 4.53, 21.97], [-0.32, 2.89, 22.01], [2.1, 2.12, 21.99], [0.5, 0.51, 20.75], [-0.31, 4.53, 19.6], [1.32, 2.9, 19.59], [-1.08, 2.13, 19.7], [0.44, 0.45, 18.33]], "largest_force_eV_per_A": 0.054}, "run_times": ["structure search with the learned potential PET-MAD and D3 (38 atoms): 114 s on 16 vCPUs (AMD EPYC).", "r²SCAN+rVV10 relaxation of a slab in our DFT code, 5 runs (18 to 38 atoms): 42 to 77 s each on 16 vCPUs (AMD EPYC).", "r²SCAN+rVV10 single point of a slab in our DFT code, 5 runs (18 to 38 atoms): 17 to 64 s each on 16 vCPUs (AMD EPYC, Intel Xeon)."]}